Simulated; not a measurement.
{"formula": "Pb5Bi2Se2S6", "space_group": "P-3m1", "property": "orbital make-up of the electronic states", "method": {"name": "r²SCAN+rVV10, with Löwdin's projections of the states", "program": "our DFT code", "known_error": "In our tests on 61 crystals, our DFT code and VASP agreed within 0.05 eV on a centre and 1 point on a share nine times in ten, but another choice of orbitals often changes a share by 10 to 60% of itself, and typically moves a centre by 0.1 eV, or by 0.3 for an early metal's d and 0.7 for a metal's p."}, "notes": ["Our DFT code projects the states on free atoms' orbitals, made orthogonal by Löwdin's method, and our own script averages over energy, so counts and shares are approximate.", "A shell's centre is the mean energy of the middle 80% of its filled states, over all its element's atoms, and its marks are the means around their 10% and 90% points. Its count includes its share of the bonds, so a formally empty shell has one too.", "Energies are from the valence-band top, and states are counted down to −17 eV. A shell may have gaps between its marks, so its centre is a mean and needn't be a level. Weight in a distant band can pull a mark far out, and the centre too.", "The shares of the highest filled and the lowest empty state are means over any states that are degenerate with them. Those within 0.3 eV can differ, since a flatter band nearby can outweigh that state.", "The rest of the states lies in shells that aren't named, such as most elements' outer s, or in no orbital, as between the atoms.", "These states are calculated without spin–orbit coupling, which would split Bi 6p, Pb 6p and Se 4p, and could mix or swap the make-up of the band edges.", "The remaining notes are on the crystal's structure and ground state.", "The ground state's two gaps alone don't show whether spin–orbit coupling has inverted the bands.", "Without spin–orbit coupling, the gap in r²SCAN+rVV10 of a compound of Pb, Bi or Po can be far wider than the real one, as it is in PbTe and Bi₂Te₃.", "With spin–orbit coupling a gap in r²SCAN+rVV10 is usually too narrow, unless the bands are inverted, so it needn't be nearer the real one than the gap without."], "structure": {"cell": {"a": 4.162, "c": 26.801}, "sites": [["Pb", "1a", 0, 0, 0], ["Pb", "2d", "1/3", "2/3", 0.1294], ["Pb", "2d", "1/3", "2/3", 0.741], ["Bi", "2c", 0, 0, 0.3906], ["Se", "2d", "1/3", "2/3", 0.5521], ["S", "2c", 0, 0, 0.194], ["S", "2d", "1/3", "2/3", 0.3233], ["S", "2d", "1/3", "2/3", 0.9353]], "relaxed_in": "r²SCAN+rVV10", "starting_structure": "a guess, made by putting other elements into another crystal's structure, and relaxing or resizing it with learned potentials"}, "values": {"filled_shells": {"Pb 6s": {"electrons_per_atom": 1.9, "centre_eV": -7.33, "lower_mark_eV": -9.8, "upper_mark_eV": -1.5}, "Pb 6p": {"electrons_per_atom": 1.5, "centre_eV": null, "lower_mark_eV": null, "upper_mark_eV": -1.7}, "Bi 6s": {"electrons_per_atom": 2.0, "centre_eV": -10.56, "lower_mark_eV": -13.9, "upper_mark_eV": -4.0}, "Bi 6p": {"electrons_per_atom": 2.3, "centre_eV": null, "lower_mark_eV": null, "upper_mark_eV": -2.0}, "Se 4p": {"electrons_per_atom": 4.5, "centre_eV": -2.52, "lower_mark_eV": -5.1, "upper_mark_eV": -0.9}, "S 3p": {"electrons_per_atom": 4.7, "centre_eV": -2.71, "lower_mark_eV": -5.7, "upper_mark_eV": -1.0}}, "shares_within_0.3_eV_of_the_valence_band_top_percent": {"S 3p": 55, "Pb 6s": 21, "Se 4p": 11, "Pb 6p": 6, "Bi 6s": 2, "Bi 6p": 2, "the rest": 3}, "shares_within_0.3_eV_of_the_conduction_band_bottom_percent": {"Pb 6p": 34, "Bi 6p": 33, "S 3p": 7, "Se 4p": 3, "Pb 6s": 2, "the rest": 21}, "shares_of_the_highest_filled_state_percent": {"S 3p": 44, "Se 4p": 25, "Pb 6s": 16, "Bi 6s": 5, "Pb 6p": 4, "Bi 6p": 2, "the rest": 4}, "shares_of_the_lowest_empty_state_percent": {"Pb 6p": 41, "Bi 6p": 30, "S 3p": 4, "Pb 6s": 1, "the rest": 24}}, "ground_state": {"method": "r²SCAN+rVV10", "program": "our DFT code", "energy_above_hull_meV_per_atom": 4, "magnetic_order": "none"}, "notes_on_the_results": {"notes": ["Part of Pb 6p lies far down, among the s bands, which pull its lower mark down to −12.9 eV, and can pull its centre too, which comes out at −4.59 eV, so neither is given as a value.", "Part of Bi 6p lies far down, among the s bands, which pull its lower mark down to −11.3 eV, and can pull its centre too, which comes out at −4.21 eV, so neither is given as a value."]}, "run_times": {"this_property": ["Our DFT code, r²SCAN+rVV10 single point with density of states (15 atoms, 192 k-points, 675-point k-mesh for the density of states): 37 s on 16 vCPUs (Intel Xeon)."]}}